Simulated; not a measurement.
{"formula": "La8BiSb5", "space_group": "I-4", "property": "magnetic moments under pressure", "method": {"name": "r²SCAN+rVV10, from cells of slightly less and more volume with the shape and atoms relaxed, at 0 K", "program": "dft", "known_error": "In our tests of r²SCAN on three strongly magnetic metals, the net moment's fall with pressure was within 12% of the measured one in two of them, but three times too small in YFe₂, and in 29 crystals whose d ln m/d ln V was 1 or more, another meta-GGA found no magnetic order in half, and typically differed by a factor of two in the rest."}, "notes": ["The values leave out spin–orbit coupling."], "caution": "The crystal's structure or ground state is in some doubt; see the notes after the results.", "structure": {"cell": {"a": 9.709, "c": 9.69}, "sites": [["La", "8g", 0.0696, 0.326, 0.9439], ["La", "8g", 0.0719, 0.1809, 0.3059], ["Bi", "2a", 0, 0, 0], ["Sb", "2c", 0, 0.5, 0.25], ["Sb", "8g", 0.1268, 0.248, 0.6257]], "relaxed_in": "r²SCAN+rVV10", "starting_structure": "a calculated one from the Alexandria database"}, "values": {"log_moment_slope_with_log_volume": 35.9, "hydrostatic_bulk_modulus_GPa": 53.6}, "ground_state": {"method": "r²SCAN+rVV10", "program": "dft", "energy_above_hull_meV_per_atom": 5, "magnetic_order": "ferromagnetic", "kind_of_order_is_decided_in_this_method": false}, "notes_on_the_results": {"notes": ["With 2% less and more volume (steps of 0.02 in ln V), and the shape and atoms relaxed, in the same magnetic order, the pressure changes by +1.17 and −0.98 GPa, which is a bulk modulus of 53.6 GPa. Each 1% of volume changes a by 0.34% and c by 0.33%.", "The integral of the spin density's size, which is 0.12 μB per atom, changes by −57.92% when squeezed and by +85.62% when stretched, so d ln m/d ln V is 35.88. The net moment changes by −0.944 and +1.382 μB per formula unit.", "The remaining notes are on the crystal's structure and ground state.", "The magnetic order is undecided, since the lowest states are too close to rank with confidence. DFT often gives a metal weak moments that the real one lacks, so this one's may not be real."]}, "run_times": {"this_property": ["r²SCAN+rVV10 relaxation in a fixed cell, 6 runs (14 atoms, 192 k-points, spin-polarised): from 2.1 min (3 steps) to 4.4 min (4 steps) on 16 vCPUs (AMD EPYC), summing to 19 min."]}}